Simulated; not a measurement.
{"formula": "CeCo2P2", "space_group": "I4/mmm", "property": "magnetocrystalline anisotropy and orbital moments", "method": {"name": "r²SCAN with spin–orbit coupling, by second variation with a local stand-in for r²SCAN's exchange–correlation kernel in the spins' response", "program": "dft", "known_error": "Our tests hardly cover such a crystal, and so don't give its error."}, "notes": ["None of the figures below is given as a value, since its Ce has a 4f moment, which semilocal functionals spread into a band, so that in our tests on CeRh₃B₂ and CePd₂Al₃, of three such metals, PBE's easy direction was wrong.", "The finest k-mesh has 2,304 points, with 88 empty bands and a smearing of 0.1 eV.", "The remaining notes are on the crystal's structure and ground state.", "r²SCAN leaves the 4f electron of trivalent Ce at the Fermi level, which can make an insulator a metal. A partly filled 4f shell has several states in r²SCAN, and a calculation can end in one that is up to 0.1 eV per atom above the lowest.", "r²SCAN can give a metal moments that are too large, or that the real one lacks, and can choose the wrong order."], "caution": "The crystal's structure or ground state is in some doubt; see the notes after the results.", "structure": {"cell": {"a": 3.901, "c": 9.407}, "sites": [["Ce", "2a", 0, 0, 0], ["Co", "4d", 0, 0.5, 0.25], ["P", "4e", 0, 0, 0.3693]], "relaxed_in": "r²SCAN", "starting_structure": "a calculated one from the Materials Project"}, "values": {"anisotropy_constant_MJ_per_m3": null}, "measured": ["The measured direction of the moments of its Co atoms is along c, by neutron diffraction, on a powder (Reehuis et al., Journal of Alloys and Compounds, 1998).", "A measured direction is that of the real order, which may not be the calculated one, and can change with temperature."], "ground_state": {"method": "r²SCAN", "program": "dft", "energy_above_hull_meV_per_atom": 0, "magnetic_order": "antiferromagnetic"}, "notes_on_the_results": {"notes": ["Spin–orbit coupling is added to the collinear state by second variation. In r²SCAN the spin moments within atomic spheres are Ce ±0.35, Co ±1.05, P ±0.04 μB. The magnetic atoms are taken to be those of Co.", "The spins come out lying in the plane at right angles to c. Along c they cost 0.092 meV per magnetic atom more, so K = −0.41 MJ/m³, to within about 0.14 from the k-points and their smearing.", "Orbital moments within atomic spheres, in second variation, with the spins along c and then along a, and positive where parallel to the atom's spin: Ce −0.142 and −0.111; Co 0.045 and 0.042 μB.", "In the calculated order, spins are parallel out to 3.90 Å, and opposed in all of the Co–Co pairs at 4.70 Å and in all at 5.45 Å. The real crystal's pattern can be another.", "The remaining notes are on the crystal's structure and ground state.", "The ground state's bands, in r²SCAN, touch or overlap only slightly, and that functional can close a real gap."]}, "run_times": {"this_property": ["r²SCAN single point with force-theorem magnetic anisotropy (10 atoms, 288 k-points, spin-polarised): 2.6 min on 4 vCPUs (AMD EPYC).", "r²SCAN single point with force-theorem magnetic anisotropy (10 atoms, 288 k-points, 2,304-point k-mesh for the non-self-consistent bands, spin-polarised): 2.6 min on 16 vCPUs (AMD EPYC).", "pymatgen, Ewald sums of magnetic dipoles: 1 s on 4 vCPUs (AMD EPYC).", "Together these used 52 vCPU-minutes."]}}